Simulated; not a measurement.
{"formula": "GeSi", "space_group": "F-43m", "property": "point defect", "of": {"defect": "interstitial Cr"}, "method": {"name": "DD-RSH-CAM supercell at one k-point, with the atoms relaxed from where r²SCAN left them after a search in PBEsol, and corrected for its size, with r²SCAN's changes of energy in a larger supercell of 128 atoms", "program": "VASP 6.6.1, with our DFT code for the band gap and the permittivities, and pydefect 0.10.1 for the correction", "known_error": "Only four levels of V to Ni in semiconductors were checked, which were 0.5 eV from measured ones on average and up to 1.2; those tests had no larger supercell and no relaxation in the hybrid. This method failed a later check on impurities of many sorts, though it would have passed without the cases in Ge. It missed 6 of 24 measured levels, and we allowed at most a fifth. With each missed one put at a band edge, it was off by 19% of the gap on average, and a guess of mid-gap by 28%. That leaves out 82 more, which it hadn't settled or hadn't been run for. Of the 17 in hosts other than Ge it missed 3, and was off by 14%, against that guess's 25%."}, "notes": ["VASP then relaxed the perfect cell and five of the defect's structures in DD-RSH-CAM, on the same lattice. The perfect cell's atoms hardly moved. The valence-band top is the perfect cell's highest level, moved by r²SCAN's step from its k-point to the true top, and the gap of 1.0 eV is DD-RSH-CAM's by our DFT code. DD-RSH-CAM's share of exact exchange falls from 100% at short range to 8% at long range, which is the inverse of the crystal's electronic permittivity, and is half way between at 0.4 Å.", "Where Cr has a partly filled d or f shell, its levels are less sure, since its starting structures and spins come from semilocal functionals, and a hybrid too can misplace such a shell.", "Only its likeliest places were calculated, so a lower one may have been missed. Only the nearest neighbours are listed, so longer bonds may be left out."], "caution": "Some of these results are doubtful; see the notes after them.", "structure": {"cell": {"a": 5.545}, "sites": [["Ge", "4a", 0, 0, 0], ["Si", "4c", 0.25, 0.25, 0.25]], "relaxed_in": "r²SCAN", "starting_structure": "a calculated one from the Materials Project"}, "values": {"host_band_gap_eV": 1.01, "stable_charges": [1, 0], "further_charges_may_be_stable": true, "transition_levels": [{"charges": "+1/0", "above_valence_band_eV": null, "below_conduction_band_eV": null}]}, "ground_state": {"method": "r²SCAN", "program": "our DFT code", "energy_above_hull_meV_per_atom": 13, "magnetic_order": "none"}, "notes_on_the_results": {"notes": ["Charges from +4 to −2 were calculated, in a supercell of 54 atoms whose images lie 11.8 Å apart. There, at one mean-value k-point, away from Γ, VASP relaxed 39 defect structures with PBEsol, and then, with r²SCAN, the best at each charge that the defect held. A relaxation stops, often at its first step in the second functional, once it is predicted to gain under 4 meV more in the first or 8 meV in the second, and that gain is counted. One that runs out of steps may have up to 50 meV left. The size correction (after Kumagai and Oba) uses a static permittivity of 13.0.", "With r²SCAN, VASP also relaxed the states that are stable or nearly so in a larger supercell, of 128 atoms whose images lie 15.7 Å apart, and corrected them likewise. That changed their energies by −0.02 eV at +1, −0.01 eV at 0 and −0.08 eV at −1. DD-RSH-CAM wasn't run in that cell, and its energies at those charges are given the same changes.", "As the Fermi level rises through the gap, the defect's charge goes from +1 to 0. (+1/0) isn't settled: at a charge of 0, a further electron may well be held like the one before it, but this method can't show by how much. It isn't known whether the defect can turn negative.", "Counting from the valence-band top, the study from r²SCAN's energies, in HSE06's gap of 1.1 eV, has (+1/0) at 1.00 eV. That puts (+1/0) 0.10 eV below HSE06's conduction-band bottom.", "At a charge of +1, with five unpaired electrons and 95% of the atoms' spin on one Cr, it has 4 Si at 2.51 Å and 6 Ge at 2.80 to 2.83 Å.", "In DD-RSH-CAM some of the charge is in a band at a charge of 0, −1 and −2, so those are left out.", "The defect's own relaxation in DD-RSH-CAM gained 0.04 eV at +2 and 0.03 eV at +1.", "These further numbers aren't settled. A state at a charge of 0 isn't counted, since some of the charge is in a band. If it is counted, then by DD-RSH-CAM's own states, at +2, +1, 0, −1 and −2, (+1/0) lies 0.18 eV inside the conduction band. The energy of so spread an electron depends on the cell. At its one k-point, the perfect crystal's lowest empty level lies 0.56 eV above the conduction-band bottom, and the electron gains up to 0.14 eV by exchange with itself.", "Another form of this crystal is 5 meV per atom lower, so this one may be unstable to a distortion that this supercell can't hold.", "The functionals r²SCAN, HSE06 and DD-RSH-CAM agree that this defect can turn positive (a donor level), and that it is stable at a charge of +1 and 0. A level counts here however deep it is, and needn't dope the crystal. Further charges may be stable in HSE06 and DD-RSH-CAM. No level has a value in two of them. These results aren't independent: each hybrid starts from r²SCAN's structures and spins and tries no other charge, and r²SCAN takes HSE06's band edges.", "Across a series of dopants between the atoms in this crystal, r²SCAN and HSE06 agree on the trend of the levels that both give as values. Among 7 dopants, 25 pairs of those levels have the same charges and lie at least 5% of the gap apart in some functional, and both put 25 of these pairs in the same order. That leaves out any level that one of them doesn't settle, on which they may agree less. On whether a dopant can turn positive, negative, both or neither anywhere in the gap, they agree for 14 of the 14 whose stable charges both give. DD-RSH-CAM has too few of those levels to be compared.", "The remaining notes are on the crystal's structure and ground state.", "At its size, the gap in r²SCAN is typically 20 to 40% too narrow, by our tests, and can be under half the real one."]}, "run_times": {"this_property": ["Our DFT code, r²SCAN DFPT permittivity and Born charges with their ground state (2 atoms, 7×7×7 k-mesh, 10×10×10 k-mesh for the density and further k-points of its own for the field's response): 20 s on 4 vCPUs (Intel Xeon Platinum 8488C).", "Our DFT code, RPA@r²SCAN dielectric matrix at one q-point with its ground state (2 atoms, 2×2×2 k-mesh, 383 empty bands, 150 eV screening cutoff): 2 s on 4 vCPUs (AMD EPYC).", "Our DFT code, DD-RSH-CAM single point (2 atoms, 7×7×7 k-mesh): 4 s on 16 vCPUs (AMD EPYC).", "Our DFT code, DD-RSH-CAM's screened stand-in single point with band energies (2 atoms, 7×7×7 k-mesh, bands at 3 k-points): 7 s on 16 vCPUs (AMD EPYC).", "Our DFT code, r²SCAN single point (2 atoms, 6×6×6 k-mesh): 2 s on 4 vCPUs (AMD EPYC 9R05).", "Our DFT code, HSE06 single point with band energies (2 atoms, 7×7×7 k-mesh, bands at 3 k-points): 6 s on 16 vCPUs (AMD EPYC).", "Our DFT code, r²SCAN single point with band energies (2 atoms, 432 k-points, bands at 4 k-points): 3 s on 4 vCPUs (Intel Xeon 6975P-C).", "Our DFT code, r²SCAN DFPT Γ-point phonons, permittivity and Born charges with their ground state (2 atoms, 7×7×7 k-mesh, 10×10×10 k-mesh for the density and further k-points of its own for the field's response): 12 s on 4 vCPUs (Intel Xeon 6975P-C).", "pydefect, finite-size charge corrections, 47 runs: 2 to 3 s each on 4 vCPUs, summing to 1.9 min.", "Its runs, timed or not, include those on the perfect crystal, and the semilocal search for the defect's structures."]}}